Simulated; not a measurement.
{"formula": "Ag3Zn2Ga3", "space_group": "P-1", "property": "orbital make-up of the electronic states", "method": {"name": "r²SCAN, with Löwdin's projections of the states", "program": "our DFT code", "known_error": "In our tests on 61 crystals, our DFT code and VASP agreed within 0.05 eV on a centre and 1 point on a share nine times in ten, but another choice of orbitals often changes a share by 10 to 60% of itself, and typically moves a centre by 0.1 eV, or by 0.3 for an early metal's d and 0.7 for a metal's p."}, "notes": ["Our DFT code projects the states on free atoms' orbitals, made orthogonal by Löwdin's method, and our own script averages over energy, so counts and shares are approximate.", "A shell's centre is the mean energy of the middle 80% of its filled states, over all its element's atoms, and its marks are the means around their 10% and 90% points. Its count includes its share of the bonds, so a formally empty shell has one too.", "In our tests against measurement (in arXiv:1505.05245 and arXiv:2007.11150), r²SCAN put the d states of Zn and Cd 1.6 to 3.2 eV too high.", "Energies are from the Fermi level, and states are counted down to −12 eV, or −17 for Zn 3d, Ga 4s and Ga 4p. A shell may have gaps between its marks, so its centre is a mean and needn't be a level. Weight in a distant band can pull a mark far out, and the centre too.", "Densities of states are of both spins, and are converged to about 5%, except beside narrow peaks and in dips. Those at the Fermi level are averaged over about 0.1 eV, so beside a steep edge they take in its tail.", "The rest of the states lies in shells that aren't named, such as most elements' outer s, or in no orbital, as between the atoms. Most metals' empty p shells aren't projected on, so their neighbours' counts and shares take in part of that weight."], "structure": {"cell": {"a": 4.007, "b": 4.148, "c": 8.472, "alpha": 95.22, "beta": 106, "gamma": 96.37}, "sites": [["Ag", "1a", 0, 0, 0], ["Ag", "2i", 0.3721, 0.8435, 0.7341], ["Zn", "2i", 0.2471, 0.2599, 0.5039], ["Ga", "1e", 0.5, 0.5, 0], ["Ga", "2i", 0.129, 0.651, 0.2622]], "relaxed_in": "r²SCAN", "starting_structure": "a calculated one from the Alexandria database"}, "values": {"filled_shells": {"Ag 4d": {"electrons_per_atom": 9.8, "centre_eV": -5.38, "lower_mark_eV": -6.5, "upper_mark_eV": -4.2}, "Zn 3d": {"electrons_per_atom": 10.0, "centre_eV": -7.83, "lower_mark_eV": -8.2, "upper_mark_eV": -7.2}, "Ga 4s": {"electrons_per_atom": 1.4, "centre_eV": -6.24, "lower_mark_eV": -9.5, "upper_mark_eV": -1.4}, "Ga 4p": {"electrons_per_atom": 2.6, "centre_eV": -3.69, "lower_mark_eV": -8.0, "upper_mark_eV": -0.6}}, "states_at_the_fermi_level_per_eV_per_atom": 0.28, "mean_states_per_eV_per_atom_in_ranges_from_the_fermi_level": {"−1.5 to 0 eV": 0.31, "−0.3 to 0 eV": 0.29, "0 to 0.3 eV": 0.27, "0 to 1.5 eV": 0.27}, "shares_at_the_fermi_level_percent": {"Ga 4p": 53, "Ga 4s": 13, "Ag 4d": 8, "Zn 3d": 1, "the rest": 26}, "states_at_the_fermi_level_per_eV_per_atom_of_its_element": {"Ag 4d": 0.061, "Zn 3d": 0.009, "Ga 4s": 0.093, "Ga 4p": 0.39}}, "ground_state": {"method": "r²SCAN", "program": "our DFT code", "energy_above_hull_meV_per_atom": 85, "magnetic_order": "none"}, "notes_on_the_results": {"notes": ["Within 1.5 eV of the Fermi level the density of states, per eV and atom and averaged over about 0.1 eV, is highest (0.32) at −1.05 eV. Within 1.5 eV of the Fermi level it is lowest (0.26) at +0.65 eV."]}, "run_times": {"this_property": ["Our DFT code, r²SCAN single point with density of states (8 atoms, 405 k-points, 2,176-point k-mesh for the density of states): 2.5 min on 16 vCPUs (Intel Xeon)."]}}